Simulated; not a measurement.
{"formula": "WMoO6", "space_group": "Amm2", "property": "surface energy and band edges", "of": {"face": "(1 0 0)", "terminations": ["half a plane of O, with MoO2 at 1.83 Å beneath it as cut", "half a plane of O, with WO2 at 1.85 Å beneath it as cut"]}, "method": {"name": "r²SCAN on a slab, with HSE06 for the band edges that are marked so", "program": "dft", "known_error": "In our tests on ten faces, ionisation energies were on average 0.4 eV off in HSE06 and 0.8 in r²SCAN, and up to 1.1 and 1.7 too low (MgO), and seven faces' affinities 0.3 and 0.4 eV off on average, and up to 0.9 and 1.2; the surface energy is untested."}, "notes": ["The cut leaves half of one plane on each side, and a face that ends in a whole plane can have very different values.", "The cut breaks 3.3 Mo–O (1.89 Å) and 3.3 W–O (1.89 Å) bonds per nm², for the two new faces together.", "The slab's two sides differ, so its energy and stress are their means, and any pair of numbers is in the order of the terminations.", "The slab is bare and stoichiometric. A learned potential (PET-OMat) chose its cut and starting positions, from which r²SCAN relaxed it, with its middle held. A reconstruction may have been missed.", "The values leave out spin–orbit coupling.", "The remaining notes are on the crystal's structure and ground state.", "The gap in r²SCAN is typically 20 to 30% too narrow, by our tests."], "caution": "Some of these results are doubtful; see the notes after them.", "values": {"mean_surface_energy_J_per_m2": 0.86, "ionisation_energy_eV": [7.77, 8.01], "electron_affinity_eV": [5.92, 6.16], "ionisation_energy_hse06_eV": [8.49, 8.75], "electron_affinity_hse06_eV": [5.75, 6.01], "mean_tensile_surface_stress_averaged_over_directions_N_per_m": 4.2, "outer_atoms_move_out_from_slab_middle_A": [{"O": 0.11}, {"O": 0.16}]}, "structure": {"cell": {"a": 7.364, "b": 5.512, "c": 5.559}, "sites": [["W", "2a", 0, 0, 0], ["Mo", "2b", 0.5, 0, 0.1482], ["O", "4c", 0.2509, 0, 0.0693], ["O", "4d", 0, 0.2455, 0.7965], ["O", "4e", 0.5, 0.2443, 0.3425]], "relaxed_in": "r²SCAN", "starting_structure": "a calculated one from the Materials Project", "slab": {"atoms": 48, "thickness_A": 22.1, "surface_cell": {"a": 5.51, "b": 5.56, "gamma": 90.0}}}, "ground_state": {"method": "r²SCAN", "program": "dft", "energy_above_hull_meV_per_atom": 7, "magnetic_order": "none"}, "notes_on_the_results": {"notes": ["The surface energy isn't converged with thickness: a thinner slab gives 0.98 J/m².", "The surface stress isn't converged with thickness: a thinner slab gives 2.9 N/m."]}, "run_times": {"this_property": ["The learned potential PET-OMat, first guess at the structure, which DFT may not use (8 atoms): 8 s on 4 vCPUs (AMD EPYC).", "The learned potential PET-OMat, screening and relaxations of candidate slabs, 5 runs (at most 128 atoms): from 88 s (1 face) to 10 min (12 faces) on 16 vCPUs (AMD EPYC), summing to 21 min.", "r²SCAN single point, 10 runs: from 20 s (8 atoms, 1,904 k-points) to 5.8 min (96 atoms, 49 k-points, cell with vacuum) on 16 vCPUs (AMD EPYC), summing to 12 min.", "r²SCAN single point, 9 runs: from 11 s (8 atoms, 126 k-points) to 50 s (32 atoms, 16 k-points, cell with vacuum) on 4 vCPUs (AMD EPYC), summing to 3.6 min.", "r²SCAN relaxation in a fixed cell, 5 runs (cell with vacuum): from 20 s (48 atoms, 9 k-points, 9 steps) to 36 s (48 atoms, 9 k-points, 8 steps) on 16 vCPUs (AMD EPYC), summing to 2.5 min.", "r²SCAN single point with band energies, 2 runs (48 atoms, cell with vacuum): 35 s (12 k-points, bands at 22 k-points) and 65 s (16 k-points, bands at 28 k-points) on 16 vCPUs (AMD EPYC).", "r²SCAN single point with band energies, 2 runs (8 atoms, bands at 1 k-point): 7 s (64 k-points) and 8 s (72 k-points) on 4 vCPUs (AMD EPYC).", "HSE06 single point with band energies (8 atoms, 72 k-points, bands at 2 k-points): 11 s on 16 vCPUs (AMD EPYC).", "HSE06 single point, 2 runs (32 atoms, cell with vacuum): 4.0 min (6 k-points) and 4.7 min (9 k-points) on 16 vCPUs (AMD EPYC).", "Together these used 12 vCPU-hours.", "These runs were for 5 cuts of its faces together."]}}